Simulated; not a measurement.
{"material": "amorphous Ge₄₁As₂₁Te₂₂Se₁₆", "family": "infrared chalcogenide glasses", "design": {"base": "Ge", "second": "Se", "second_percent": 16, "third": "Te", "third_percent": 22, "fourth": "As", "fourth_percent": 21}, "nominal_atomic_percent": {"As": 21.0, "Ge": 41.0, "Se": 16.0, "Te": 22.0}, "method": "One cell of this glass, which learned potentials quenched from the melt and DFT then relaxed. One cell's values scatter about the glass's. The melts were cooled under a load, which was chosen to bring six trial glasses near their measured densities. So fast a quench leaves more disorder than a real glass has, and the composition may really crystallise or unmix. VASP then calculated the cells in r²SCAN+rVV10 at one k-point, without spin. A cell counts as relaxed if no force is over 0.15 eV/Å. A learned potential proposes how the ions follow a strain or a field, and directions in which it slides are pinned. That can leave one cell's modulus a fifth too high. The moduli are Voigt's averages, an upper bound. Neighbours are counted within 0.4 Å of the sum of their covalent radii but not across four-membered rings, and their means are over the atoms. The mean bond length averages each kind of bond's median. The formation energy is from the elements' crystals and molecules, whose runs had their own cutoff and k-meshes, with no correction. The electrons' responses are plain r²SCAN's. The spectrum is of independent electrons on a finer mesh, with the empty bands raised by HSE06's shift. Tauc's line is fitted where α is 100,000 to 400,000 per cm. The index is at 1550 nm, from that spectrum alone. The index leaves out the defects' absorption, below the Tauc gap or under 0.25 eV in r²SCAN. A nearly gapless cell's index can be a fifth from the others'.", "check_against_measurements": {"summary": "Against measurements on chalcogenide films and glasses, this method's mean error, and its root-mean-square error in a change, were: density 3% low and 4% (32 cases, and 1 with no value); Young's modulus 14% low and 20% (32 cases); index 7% high and 11% (18 cases); dielectric constant κ 4% high and 24% (8 cases, and 2 with no value); Tauc gap 22% low and 29% (27 cases). Over amorphous materials of all sorts, they were 1% high and 2% for 50 bond lengths, and 1% high and 13% for 53 coordination numbers. Between like materials the Tauc gap did no better than predicting no change. There were too few cases to judge dielectric constant κ. No formation energy or thermal conductivity was compared.", "properties": {"density": {"bar": "met", "least_change_taken_as_resolved": "10%"}, "Young's modulus": {"bar": "missed, with an error in a change of 20%, against a bar of 13% and 44% for predicting no change", "least_change_taken_as_resolved": "22%"}, "refractive index": {"bar": "missed, with an error in a change of 11%, against a bar of 3.5% and 22% for predicting no change", "least_change_taken_as_resolved": "13%"}, "mean bond length": {"bar": "missed, with an error in a change of 2.7% among films, against a bar of 2% and 22% for predicting no change", "least_change_taken_as_resolved": "4%"}, "mean coordination number": {"bar": "missed, with an error in a change of 13% (15% among films), against a bar of 10% and 69% for predicting no change", "least_change_taken_as_resolved": "17%"}}, "failed": {"Tauc gap, between like materials": "an error in a change of 29%, against a bar of 9% and 24% for predicting no change"}}, "atoms_in_the_cell": {"As": 22, "Ge": 42, "Se": 16, "Te": 22}, "density_g_per_cm3": 5.056, "youngs_modulus_gpa": 26.65, "mean_coordination": 3.02, "mean_bond_length_angstrom": 2.544, "formation_energy_ev_per_atom": 0.018, "bulk_modulus_gpa": 20.797, "shear_modulus_gpa": 10.358, "failures": [], "structure_from_the_learned_potential": {"cubic_cell_side_angstrom": 14.144, "positions_angstrom": {"As": [[13.069, 10.745, 4.7], [12.894, 8.73, 0.922], [5.856, 8.979, 12.479], [0.913, 6.958, 11.857], [10.615, 2.501, 11.856], [7.049, 10.778, 11.314], [6.395, 14.111, 12.572], [10.885, 5.901, 9.683], [12.424, 7.152, 4.318], [12.289, 6.209, 7.684], [12.397, 8.703, 7.688], [10.286, 5.977, 6.125], [2.839, 1.897, 7.679], [12.539, 1.987, 13.356], [8.995, 5.479, 8.166], [7.248, 4.722, 4.086], [2.737, 11.369, 3.967], [13.911, 8.601, 5.713], [0.263, 1.441, 11.74], [0.475, 11.705, 3.059], [0.727, 5.008, 1.409], [2.488, 1.125, 5.351]], "Ge": [[3.708, 1.184, 13.95], [13.114, 14.029, 7.588], [9.196, 9.931, 10.43], [8.01, 13.481, 6.126], [5.136, 3.508, 3.561], [5.751, 10.329, 0.403], [13.324, 13.856, 1.915], [14.127, 3.181, 10.018], [9.13, 4.544, 0.828], [3.726, 12.875, 2.282], [4.54, 12.615, 7.314], [11.7, 3.598, 9.929], [0.852, 2.698, 4.051], [10.143, 8.395, 6.76], [6.089, 12.963, 10.456], [2.116, 6.461, 14.021], [2.499, 12.859, 5.925], [0.46, 11.928, 10.682], [10.312, 13.719, 3.903], [13.971, 7.031, 2.445], [7.39, 2.165, 11.784], [7.776, 3.233, 8.165], [6.017, 10.587, 7.79], [0.69, 10.268, 1.047], [11.913, 9.26, 3.126], [4.875, 1.269, 4.657], [8.032, 12.351, 12.954], [12.814, 4.258, 0.235], [0.392, 2.045, 7.863], [11.537, 3.094, 5.586], [7.893, 7.621, 13.051], [3.602, 7.667, 8.916], [4.964, 3.117, 1.04], [3.478, 4.192, 7.02], [3.704, 4.195, 11.643], [11.905, 10.945, 13.368], [2.585, 8.598, 1.212], [1.613, 4.996, 10.485], [9.985, 4.701, 12.734], [9.379, 10.227, 5.315], [10.861, 11.77, 9.783], [5.812, 4.908, 7.638]], "Se": [[0.726, 12.134, 7.282], [9.558, 9.565, 3.072], [9.888, 8.8, 12.445], [1.828, 7.929, 3.362], [11.964, 6.009, 12.989], [14.029, 3.749, 6.146], [5.745, 0.597, 6.841], [5.391, 6.273, 9.625], [5.026, 2.438, 10.831], [8.05, 5.628, 11.661], [3.919, 11.851, 0.105], [7.8, 11.396, 0.964], [13.031, 13.813, 10.226], [2.386, 0.643, 1.895], [10.54, 12.186, 6.016], [11.322, 12.467, 2.008]], "Te": [[10.448, 13.022, 12.199], [7.512, 2.484, 0.549], [2.982, 4.702, 4.457], [3.627, 12.843, 9.757], [2.479, 8.862, 10.943], [6.877, 10.994, 5.293], [10.883, 1.999, 8.03], [8.264, 2.762, 5.524], [1.906, 3.059, 13.323], [6.311, 6.611, 5.65], [8.249, 8.263, 8.596], [7.928, 6.744, 1.391], [6.037, 13.848, 2.928], [11.173, 3.956, 2.304], [12.729, 9.952, 10.935], [4.698, 5.552, 13.792], [1.734, 6.031, 8.024], [12.707, 0.708, 4.652], [3.906, 9.143, 6.86], [4.999, 8.737, 2.26], [0.23, 12.33, 13.565], [8.178, 13.328, 8.886]]}}, "structure_relaxed_by_dft": {"cubic_cell_side_angstrom": 14.227, "positions_angstrom": {"As": [[13.113, 10.817, 4.781], [12.881, 8.781, 0.999], [5.897, 9.067, 12.562], [1.155, 6.814, 11.996], [10.735, 2.574, 11.917], [7.074, 10.915, 11.428], [6.387, 0.043, 12.586], [10.925, 5.884, 9.603], [12.478, 7.136, 4.378], [12.22, 6.233, 7.524], [12.42, 8.727, 7.712], [10.084, 6.136, 6.186], [2.867, 1.873, 7.714], [12.661, 2.087, 13.43], [8.921, 5.381, 8.241], [7.299, 4.652, 4.066], [2.684, 11.438, 3.963], [13.942, 8.647, 5.735], [0.368, 1.557, 11.915], [0.416, 11.751, 3.075], [0.693, 5.03, 1.448], [2.465, 1.114, 5.396]], "Ge": [[3.729, 1.261, 14.056], [13.225, 13.987, 7.688], [9.235, 10.14, 10.473], [7.942, 13.608, 6.112], [5.181, 3.414, 3.663], [5.745, 10.439, 0.405], [13.332, 13.92, 1.924], [0.06, 3.185, 10.101], [9.152, 4.606, 0.757], [3.657, 12.953, 2.239], [4.498, 12.669, 7.323], [11.856, 3.638, 9.97], [0.909, 2.763, 4.115], [10.076, 8.522, 6.9], [6.08, 13.094, 10.463], [2.28, 6.323, 14.211], [2.466, 12.934, 5.93], [0.505, 11.891, 10.844], [10.35, 13.798, 3.877], [13.994, 7.052, 2.464], [7.392, 2.206, 11.66], [8.304, 2.912, 8.052], [5.99, 10.644, 7.895], [0.629, 10.27, 1.094], [11.933, 9.278, 3.23], [4.864, 1.214, 4.737], [8.036, 12.516, 13.051], [12.904, 4.363, 0.182], [0.428, 1.929, 7.978], [11.625, 3.14, 5.662], [7.963, 7.714, 13.131], [3.563, 7.669, 8.899], [4.933, 3.125, 1.161], [3.507, 4.222, 7.105], [4.251, 4.61, 11.489], [11.947, 10.975, 13.419], [2.533, 8.6, 1.218], [1.884, 4.848, 10.532], [10.053, 4.801, 12.756], [9.4, 10.359, 5.427], [10.997, 11.917, 9.903], [5.941, 4.777, 7.7]], "Se": [[0.772, 12.121, 7.346], [9.576, 9.671, 3.172], [9.905, 8.901, 12.457], [1.775, 7.947, 3.4], [12.063, 6.08, 12.976], [14.127, 3.655, 6.28], [5.741, 0.583, 6.915], [5.428, 6.324, 9.578], [5.162, 2.534, 10.62], [8.094, 5.731, 11.71], [3.921, 11.962, 0.021], [7.811, 11.482, 0.967], [13.191, 13.823, 10.326], [2.29, 0.62, 1.831], [10.588, 12.324, 6.036], [11.336, 12.545, 1.97]], "Te": [[10.501, 13.134, 12.344], [7.473, 2.592, 0.385], [3.06, 4.727, 4.519], [3.588, 12.966, 9.784], [2.446, 8.837, 10.957], [6.882, 11.064, 5.382], [10.978, 1.957, 8.113], [8.385, 2.559, 5.323], [2.078, 3.215, 13.266], [6.441, 6.517, 5.671], [8.21, 8.538, 8.718], [8.254, 6.947, 1.393], [5.988, 13.894, 2.945], [11.194, 3.928, 2.207], [12.767, 9.98, 10.985], [4.763, 5.73, 0.716], [1.697, 6.026, 8.078], [12.722, 0.795, 4.615], [3.957, 9.119, 6.837], [4.903, 9.034, 2.368], [0.246, 12.327, 13.659], [8.188, 13.265, 8.861]]}}, "run_times": ["melt and quench on a learned NEP in LAMMPS, and an anneal on PET-MAD-S 1.6, 6 runs (98 to 102 atoms): 881 to 931 s each on 4 vCPUs (Intel Xeon).", "r²SCAN+rVV10 relaxation in VASP, 6 runs (98 to 102 atoms): 611 to 995 s each on 16 vCPUs (AMD EPYC, Intel Xeon).", "r²SCAN response to a field in VASP, 3 runs (98 to 102 atoms): 2,095 to 3,374 s each on 16 vCPUs (AMD EPYC).", "r²SCAN+rVV10 force constants in VASP, 3 runs (98 to 102 atoms): 565 to 626 s each on 16 vCPUs (AMD EPYC).", "r²SCAN+rVV10 elastic constants in VASP, 6 runs (98 to 102 atoms): 564 to 1,368 s each on 16 vCPUs (AMD EPYC, Intel Xeon).", "HSE06 levels in VASP, 4 runs (98 to 102 atoms): 124 to 170 s each on 16 vCPUs (AMD EPYC, Intel Xeon).", "r²SCAN optical spectrum in VASP, 4 runs (98 to 102 atoms): 361 to 658 s each on 16 vCPUs (AMD EPYC, Intel Xeon).", "r²SCAN response to a field in VASP, with no result: 66 s on 16 vCPUs (Intel Xeon)."]}